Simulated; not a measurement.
{"formula": "Sr3H5Cl", "space_group": "Cmcm", "property": "electric field gradients and quadrupole couplings", "method": {"name": "r²SCAN", "program": "dft", "known_error": "In our tests on 74 crystals, 83 quadrupole couplings of various elements lay typically 10% from the measured ones, and within 25% four times in five, though small ones can be far off."}, "notes": ["The gradients are for atoms at rest. Vzz is the tensor's principal value of largest size. A coupling is the size of eQVzz/h, for the isotope's tabulated quadrupole moment Q (Stone, IAEA, INDC(NDS)-0833, 2021). A site's number counts its element's sites in the structure's order.", "Our tests had no ²H.", "The remaining notes are on the crystal's structure and ground state.", "The gap in r²SCAN is typically 20 to 30% too narrow, by our tests."], "caution": "Some of these results are doubtful; see the notes after them.", "structure": {"cell": {"a": 4.016, "b": 13.416, "c": 11.361}, "sites": [["Sr", "4c", 0, 0.081, 0.25], ["Sr", "8f", 0, 0.3759, 0.0454], ["H", "4a", 0, 0, 0], ["H", "8f", 0, 0.1932, 0.0695], ["H", "8f", 0, 0.4582, 0.6399], ["Cl", "4c", 0, 0.8501, 0.25]], "relaxed_in": "r²SCAN", "starting_structure": "a calculated one from the Alexandria database"}, "values": {"sites": {"Sr1": {"Vzz_1e21_V_per_m2": 8.74, "asymmetry": 0.06, "isotope": "87Sr", "quadrupole_coupling_size_MHz": 64.5, "highest_NQR_line_MHz": 10.7}, "Sr2": {"Vzz_1e21_V_per_m2": -3.46, "asymmetry": 0.12, "isotope": "87Sr", "quadrupole_coupling_size_MHz": 25.5, "highest_NQR_line_MHz": 4.25}, "H1": {"Vzz_1e21_V_per_m2": -0.144, "asymmetry": 0.33, "isotope": "2H", "quadrupole_coupling_size_MHz": 0.0099, "highest_NQR_line_MHz": 0.0083}, "H2": {"Vzz_1e21_V_per_m2": 0.094, "asymmetry": 0.04, "isotope": "2H", "quadrupole_coupling_size_MHz": 0.0065, "highest_NQR_line_MHz": 0.0049}, "H3": {"Vzz_1e21_V_per_m2": 0.055, "asymmetry": 0.99, "isotope": "2H", "quadrupole_coupling_size_MHz": 0.0038, "highest_NQR_line_MHz": 0.0038}, "Cl": {"Vzz_1e21_V_per_m2": -1.0, "asymmetry": 0.81, "Vzz_axis": "along b (towards a neighbouring Sr)", "isotope": "35Cl", "quadrupole_coupling_size_MHz": 1.97, "highest_NQR_line_MHz": 1.09}}}, "ground_state": {"method": "r²SCAN", "program": "dft", "energy_above_hull_meV_per_atom": 32, "magnetic_order": "none"}, "notes_on_the_results": {"notes": ["By Löwdin's projections, Cl's p orbital along the axis of Vzz holds 1.83 electrons, and the two across it 1.81 each on average. These counts move charge from anions to cations, so they compare only between sites with like neighbours, and to about 0.03 electron. In our tests an imbalance of under 0.2 electron followed the gradient poorly.", "Where the asymmetry is near 1, Vzz's sign and axis say little."]}, "run_times": {"this_property": ["r²SCAN single point with electric field gradients (18 atoms, 144 k-points): 10 s on 4 vCPUs (Intel Xeon).", "r²SCAN single point (18 atoms, 144 k-points): 19 s on 4 vCPUs (Intel Xeon).", "Together these used 1.9 vCPU-minutes."]}}